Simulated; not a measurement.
{"formula": "Ti3Fe2", "space_group": "P4/mmm", "property": "optical response and colour of a metal", "method": {"name": "r²SCAN", "program": "dft", "known_error": "In our tests on 21 metals, its reflectance near 633 nm missed the measured one by 4 percentage points in the median, but by 19 to 28 in copper, TiN and AuAl₂, and in an earlier test by 38 in VN."}, "notes": ["The spectrum is that of independent particles, without local fields or spin–orbit coupling. The free electrons' damping isn't calculated, but taken as 0.1 eV. The transitions between bands are smeared by 0.1 eV, and their lifetimes, which would smooth peaks and dips, are left out.", "A reflectance is a flat surface's at normal incidence, and the colour is that of its mirror reflection in daylight. They and ε are means over polarisations. The film is free-standing and has that mean ε, and the sunlight is AM1.5G. The sphere is far smaller than the wavelength, and a value for a range is a mean over photon energy.", "The lowest plasmon is taken as the first energy at which ε₁ rises through zero with an ε₂ under 2, or under 5 if that zero is sharp. The strongest peak of energy loss can lie far higher. Over 8 eV ε₁ often grazes zero, so the plasmon can be many eV wide, and another zero could have counted. Its energy hasn't been tested against measurement.", "The remaining notes are on the crystal's structure and ground state.", "r²SCAN puts the magnetic metals Cr, Fe and Co too low in energy beside many of their compounds, so one that has been made can seem unstable, most of all where that element is among its competing phases."], "values": {"unscreened_plasma_energy_of_free_electrons_eV": 3.12, "least_unscreened_plasma_energy_over_polarisations_eV": 2.25, "polarisation_of_plasmon_and_onset": "across c", "lowest_plasmon_eV": 10.13, "interband_onset_eV": null, "reflectance_percent": {"450 nm": 57, "550 nm": 58, "633 nm": 57, "650 nm": 56}, "permittivity_at_633_nm": {"ε1": 15, "ε2": 32}, "interband_ε2": {"0.5 eV": 44, "0.75 eV": 41, "1 eV": 30, "1.25 eV": 24, "1.5 eV": 26, "2 eV": 32, "3 eV": 30, "5 eV": 9.8}, "colour_CIELAB": {"L*": 80, "a*": 0, "b*": 0, "C*": 0}, "sunlight_absorbed_by_an_opaque_piece_percent": 43, "daylight_through_a_10_nm_film_percent": 13, "width_of_hyperbolic_range_eV": 0.0, "absorption_of_a_small_sphere_in_water_um2_per_um3": {"400 to 700 nm": 7.7, "700 to 1350 nm": 3.6}, "mean_interband_ε2_from_800_to_2500_nm": 32}, "structure": {"cell": {"a": 2.947, "c": 15.582}, "sites": [["Ti", "1a", 0, 0, 0], ["Ti", "1d", 0.5, 0.5, 0.5], ["Ti", "2g", 0, 0, 0.1885], ["Ti", "2g", 0, 0, 0.3766], ["Fe", "2h", 0.5, 0.5, 0.0941], ["Fe", "2h", 0.5, 0.5, 0.2825]], "relaxed_in": "r²SCAN", "starting_structure": "a calculated one from the Alexandria database"}, "ground_state": {"method": "r²SCAN", "program": "dft", "energy_above_hull_meV_per_atom": 26, "magnetic_order": "none"}, "notes_on_the_results": {"notes": ["The free electrons' plasma energy is 3.12 eV (3.5 across c and 2.3 along c). The plasmon is given for light polarised across c, where the crystal conducts best. That polarisation's ε₁ first rises through zero at 0.78 eV, but with an ε₂ of 30 that is too damped to count as a plasmon. The lowest zero that is sharp, or has little loss, is the plasmon at 10.13 eV.", "Up to 8 eV, the mean ε₂ of the transitions between bands has local peaks of 33 at 2.1 eV and 24 at 4.2 eV. For light polarised across c, the ε₂ of the transitions between bands is already over 1 at 0.3 eV, the lowest energy that is looked at, so no onset is given. A clear window, in which it stays under 1 just above the plasmon, is looked for only where the plasmon lies under 5 eV.", "Between 0.5 and 5 eV, a small sphere of it in water absorbs with its most prominent peak at 3.76 eV, where its cross-section for each volume is 24 μm² per μm³ and ε is −3.0 + 17i for the polarisation that absorbs most. By 5 eV that cross-section has risen further, to 34. The sphere's plasmon needs ε₁ near −3.5 and a small ε₂.", "From 0.40 eV to 0.77 eV, ε₁ is negative for one polarisation and positive for another, and that is the widest of several such stretches. But to count as hyperbolic it has to be larger in size than ε₂ in both, and no such range is 0.05 eV wide. Within that stretch it comes nearest at 0.49 eV, where ε is −33 + 57i across c and 28 + 45i along c."]}, "run_times": {"this_property": ["r²SCAN single point with independent-particle optics (10 atoms, 484 k-points, 242-point k-mesh for the optics, 162 bands, k·p interpolation between the k-points): 1.8 min on 4 vCPUs (AMD EPYC)."]}}